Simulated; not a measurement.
{"formula": "TiVS3", "space_group": "P2_1/m", "property": "altermagnetism and spin splitting", "method": {"name": "r²SCAN", "program": "dft", "known_error": "Its classing of a given order agreed with a second analysis for all 137 antiferromagnets in our tests, so it is as sure as the calculated order and structure."}, "notes": ["The remaining notes are on the crystal's structure and ground state.", "Without a U, r²SCAN can turn an insulating sulfide or selenide with moments into a metal, as r²SCAN did GaV₄S₈ in our tests, though most such metals had no gap in HSE06 either.", "r²SCAN can give a metal moments that are too large, or that the real one lacks, and can choose the wrong order."], "structure": {"cell": {"a": 6.054, "b": 3.433, "c": 8.708, "beta": 103.97}, "sites": [["Ti", "2e", 0.2243, 0.25, 0.4926], ["V", "2e", 0.3828, 0.25, 0.8603], ["S", "2e", 0.5317, 0.25, 0.3367], ["S", "2e", 0.752, 0.25, 1.0023], ["S", "2e", 0.9875, 0.25, 0.6771]], "relaxed_in": "r²SCAN", "starting_structure": "a calculated one from the Alexandria database"}, "values": {"is_altermagnet": false, "largest_spin_moment_within_a_sphere_μB": 1.6}, "ground_state": {"method": "r²SCAN", "program": "dft", "energy_above_hull_meV_per_atom": 52, "magnetic_order": "antiferromagnetic"}, "notes_on_the_results": {"notes": ["In the calculated order, spins are parallel out to 5.73 Å, and opposed in all of the V–V pairs at 5.98 Å and in all at 6.05 Å. The real crystal's pattern can be another.", "It isn't an altermagnet, since a translation takes one spin's atoms to the other's, which makes the two spins' bands the same at every k-point. None of the orders that were searched is one."]}}